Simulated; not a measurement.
{"series": "OH* → H* + O* on tetragonal MoSi₂(112)", "what_changes": "the layer that covers the face", "about": "These values are gathered from the members' own records, and the series may have further members that aren't given here. A pair of members is compared in the methods that have both. The methods disagree on it if two put it in opposite orders, each by more than any stated margin, and it's otherwise too close to tell if one is within that margin. Signs are counted likewise. A percentage is null where the mean size is within the margin. Agreement between methods doesn't show that they're right.", "quantities": [{"quantity": "the top above the reactants, in eV", "methods_and_checks": ["Plane-wave PAW DFT. rev-vdW-DF2 made the structures and vibrations, from starts that learned potentials proposed, and r²SCAN+rVV10, optB88-vdW and RPBE are single points on those structures. optB88-vdW is close kin to rev-vdW-DF2, so their agreement shows little. RPBE has no dispersion, so it binds large fragments too weakly, to the slab and to each other. A star marks what is adsorbed. Energies are electronic, with no zero-point energy unless they say so. PET-MAD ran with D3 dispersion. A covered cell keeps its whole layer, and no barrier to getting through that is counted. Against 15 barriers of small molecules on Ru, Rh, Ir and NiAl, derived from measurements (three are those of functionals that match molecular beams, one of them RPBE), the mean absolute error was 0.41 eV (46% of the mean size) in rev-vdW-DF2, 0.50 (55%) in r²SCAN+rVV10, 0.35 (39%) in optB88-vdW and 0.16 (18%) in RPBE. On average rev-vdW-DF2 put the 7 from the gas 0.56 eV (77%) too low, the 5 splittings on the surface 0.29 eV (31%) too low and the 3 recombinations 0.28 eV (22%) too high. In rev-vdW-DF2, 29 differences between them of over 0.2 eV (0.87 on average) were 58% off, and 86% had the right sign. So rev-vdW-DF2 missed our pass mark (0.2 eV and 25%, with differences under 50% off and 85% right in sign). RPBE met it. Trends between faces are barely tested. No measured case had a halogen, a precursor or a large ligand, or was on Mo or a silicide. That check is of clean faces. Among spectators only two values were checked, water's binding among O on Ru and CO's barrier to burning among O on Rh (with 0.44 of a layer, against the measured 0.5), and the mean absolute error was 0.18 eV (20% of the mean size) in rev-vdW-DF2, 0.33 (37%) in r²SCAN+rVV10, 0.18 (21%) in optB88-vdW and 0.27 (30%) in RPBE. These are too few for a pass."], "members": [{"member": "none", "rev-vdW-DF2": 1.49, "r²SCAN+rVV10": 1.64, "optB88-vdW": 1.5, "RPBE": 1.73}, {"member": "O*, 9 in the cell, or 7.3 a nm²", "note": "Its own record lists doubts. ", "r²SCAN+rVV10": 0.58, "RPBE": 0.47}, {"member": "O*, 15 in the cell, or 12.1 a nm²", "note": "Its own record lists doubts. ", "rev-vdW-DF2": 1.95, "r²SCAN+rVV10": 1.97, "optB88-vdW": 2.13, "RPBE": 2.01}, {"member": "O*, 18 in the cell, or 14.5 a nm²", "note": "Its own record lists doubts. ", "r²SCAN+rVV10": 1.11, "optB88-vdW": 1.28, "RPBE": 1.42}]}]}